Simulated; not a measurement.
{"formula": "Zr3Ni6As5", "space_group": "Pmmn", "property": "electric field gradients and quadrupole couplings", "method": {"name": "r²SCAN", "program": "our DFT code", "known_error": "In our tests on 74 crystals, 83 quadrupole couplings of various elements lay typically 10% from the measured ones, and within 25% four times in five, though small ones can be far off."}, "notes": ["The gradients are for atoms at rest. Vzz is the tensor's principal value of largest size. A coupling is the size of eQVzz/h, for the isotope's tabulated quadrupole moment Q (Stone, IAEA, INDC(NDS)-0833, 2021). A site's number counts its element's sites in the structure's order.", "The gradient at Ni1, Ni2, Ni3 and Ni4 is less sure than the known error says. In our repeats of gradients over 0.3 × 10²¹ V/m² that passed our other checks, our DFT code's and VASP's sizes differed by over a quarter at 17 of 48 sites of Ni and 12 of 44 of Ir, against 4% of all others."], "caution": "Some of these results are doubtful; see the notes after them.", "values": {"sites": {"Zr1": {"Vzz_1e21_V_per_m2": 2.65, "asymmetry": 0.04, "isotope": "91Zr", "quadrupole_coupling_size_MHz": 11.3, "highest_NQR_line_MHz": 3.38}, "Zr2": {"Vzz_1e21_V_per_m2": -2.62, "asymmetry": 0.82, "isotope": "91Zr", "quadrupole_coupling_size_MHz": 11.2, "highest_NQR_line_MHz": 3.04}, "Ni1": {"Vzz_1e21_V_per_m2": -3.65, "asymmetry": 0.46, "isotope": "61Ni", "quadrupole_coupling_size_MHz": 14.3, "highest_NQR_line_MHz": 7.4}, "Ni2": {"Vzz_1e21_V_per_m2": 2.54, "asymmetry": 0.71, "isotope": "61Ni", "quadrupole_coupling_size_MHz": 9.96, "highest_NQR_line_MHz": 5.39}, "Ni3": {"Vzz_1e21_V_per_m2": 2.9, "asymmetry": 0.06, "isotope": "61Ni", "quadrupole_coupling_size_MHz": 11.4, "highest_NQR_line_MHz": 5.69}, "Ni4": {"Vzz_1e21_V_per_m2": -1.13, "asymmetry": 0.14, "isotope": "61Ni", "quadrupole_coupling_size_MHz": 4.43, "highest_NQR_line_MHz": 2.22}, "As1": {"Vzz_1e21_V_per_m2": 2.39, "asymmetry": 0.48, "Vzz_axis": "along c", "isotope": "75As", "quadrupole_coupling_size_MHz": 18.0, "highest_NQR_line_MHz": 9.34}, "As2": {"Vzz_1e21_V_per_m2": 8.36, "asymmetry": 0.09, "Vzz_axis": "at 35° to its shortest bond (to Ni)", "isotope": "75As", "quadrupole_coupling_size_MHz": 62.8, "highest_NQR_line_MHz": 31.5}, "As3": {"Vzz_1e21_V_per_m2": -1.14, "asymmetry": 0.39, "Vzz_axis": "along a", "isotope": "75As", "quadrupole_coupling_size_MHz": 8.6, "highest_NQR_line_MHz": 4.41}}}, "structure": {"origin_choice": 2, "cell": {"a": 3.742, "b": 11.521, "c": 9.43}, "sites": [["Zr", "2a", 0.25, 0.25, 0.2431], ["Zr", "4e", 0.25, 0.5909, 0.2536], ["Ni", "2b", 0.25, 0.75, 0.0235], ["Ni", "2b", 0.25, 0.75, 0.5103], ["Ni", "4e", 0.25, 0.083, 0.4993], ["Ni", "4e", 0.25, 0.57, 0.8886], ["As", "2a", 0.25, 0.25, 0.6466], ["As", "4e", 0.25, 0.1223, 0.9737], ["As", "4e", 0.25, 0.5823, 0.6488]], "relaxed_in": "r²SCAN", "starting_structure": "a calculated one from the Alexandria database"}, "ground_state": {"method": "r²SCAN", "program": "our DFT code", "energy_above_hull_meV_per_atom": 23, "magnetic_order": "none"}, "notes_on_the_results": {"notes": ["At As3, a coarser mesh of k-points changes the gradient by 6%.", "By Löwdin's projections, As1's p orbital along the axis of Vzz holds 1.27 electrons, and the two across it 1.30 each on average; As2's p orbital along the axis of Vzz holds 1.20 electrons, and the two across it 1.33 each on average; As3's p orbital along the axis of Vzz holds 1.33 electrons, and the two across it 1.31 each on average. These counts move charge from anions to cations, so they compare only between sites with like neighbours, and to about 0.03 electron. In our tests an imbalance of under 0.2 electron followed the gradient poorly.", "At Zr1, Zr2, Ni1, Ni2, Ni3 and Ni4, a coarser mesh of k-points may change the gradient by up to a quarter, or by 0.04 × 10²¹ V/m² where it is small.", "Where the asymmetry is near 1, Vzz's sign and axis say little."]}, "run_times": {"this_property": ["Our DFT code, r²SCAN single point with electric field gradients, 2 runs (28 atoms): 29 s (240 k-points) and 3.3 min (144 k-points) on 16 vCPUs.", "Our DFT code, r²SCAN single point (28 atoms, 216 k-points): 46 s on 16 vCPUs (AMD EPYC).", "Together these used 72 vCPU-minutes."]}}